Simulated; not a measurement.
{"material": "amorphous SiO₂/largely crystalline HfO₂ with an oxide layer of Pr, at 10.9×10¹⁴ cations/cm²", "family": "thinner and thicker dipole layers between amorphous silica and largely crystalline hafnia", "design": {"dopant": "Pr", "codopant": null, "share": 50, "cations": 12}, "added_cations_1e14_per_cm2": {"Pr": 10.88}, "method": "Learned potentials made this structure. NEP89 quenched the two films, and PET-MAD relaxed them, and then, with every mass set to 25 u, melted the middle of the stack at 5000 K, held it at 3200 K for 4.5 ps, cooled it to 1400 K in 9 ps and then to 100 K, and relaxed it. r²SCAN in our DFT code at 500 eV (PAW, Γ point, dipole correction) then relaxed it for up to 12 steps, towards 0.12 eV/Å. Atoms tagged 0 stayed where the potentials put them, and those tagged 2 moved as one body. The undoped stacks' and crystalline oxides' values were calculated beforehand in our DFT code, with the same PAW files. A threshold shift is the vacuum step of a blank, which is the same stack with a layer of HfO₂, less this stack's. The learned potential is poor for open 4f shells, so it melted La in place of Pr, and only the DFT relaxation tells the two apart. There Pr is trivalent, with its 4f electrons held in the core, so their levels are left out of the gap. The blank's layer has as many cations as this one. What HSE06 adds to the blank is taken from a blank with eight. No cell was tested for whether bonds still join the silica to the hafnia.", "check_against_measurements": "At this dose the method failed its check. With La, Al and Y, mean shifts from the blank were 0.37 V off, where predicting no shift gives 0.29, though the three came out in the measured order. From the stack with no layer, which wasn't the check's zero, they were 0.20 V off. The measured values were interpolated or scaled from other doses, and the other elements and quantities are unchecked at this one. No measured shift was compared for Pr.", "limits": "There is no silicon channel, gate metal or fixed charge, and the layer was put at the interface by hand. The potentials have no explicit long-range electrostatics. PET-MAD's energies favour large dipoles more than r²SCAN's do, so it probably exaggerates differences between layers. The slab's free faces can set its gap. The melt's height is fixed by an assumed volume for each oxide, which the added thickness mostly repeats.", "note": "This is one small glass. Its step scatters from glass to glass by 0.6 to 1.2 V, depending on the layer, so only the mean of many is a prediction. A state's shares are as our DFT code divides it among the atoms, and another division would give other shares.", "caution": "Some of these results are doubtful; see the notes after them.", "zero_of_the_shifts": "The blank only adds HfO₂ to HfO₂, which should shift nothing, yet its vacuum step lies 0.41 ± 0.05 V from that of the stack with no layer, for an unknown cause. So the zero of these shifts is unsure by about that much, and those from the blank were mostly more negative than the measured ones.", "threshold_shift_of_all_cells_V": {"mean": -0.858, "standard_error": 0.08, "cells": 127, "mean_from_the_stack_with_no_layer": -0.445}, "r2SCAN": {"vacuum_step_hafnia_less_silica_eV": -0.698, "slab_gap_eV": 3.913, "highest_filled_state_shares": {"O": 0.95, "Si": 0.0, "Hf": 0.04, "Pr": 0.01}, "lowest_empty_state_shares": {"O": 0.55, "Si": 0.06, "Hf": 0.01, "Pr": 0.38}, "threshold_shift_V": -0.851, "largest_force_left_eV_per_angstrom": 0.29, "dopants": {"Pr": {"effective_coordination_number": 5.3, "oxygen_bond_angstrom": 2.407, "share_of_its_oxygens_on_Si": 0.57, "share_of_its_oxygens_on_Hf": 0.41}}, "Si_O_Si_bridges": 38, "oxygens_on_one_Si": 20, "O_O_bonds": 0}, "structure_from_the_learned_potentials": {"cell_angstrom": [10.5, 10.5, 31.0], "elements": "O Si O Si O O O Si O O Si Si O O Si Si O Si O Si O O O O O O Si O O Si Si O Si O O O O O O O O O Si O Si Si Si Si O O O O O O O O Si Si O O O O Si Si O O Si O O O O Si O O Hf O Hf O O O O O O O Hf Hf O Hf O O O O O O O O O O O Hf O Hf O O O Hf Hf O Hf O Hf O O O O Hf O O O O O Hf Hf Hf O Hf O Hf O O O O O Hf Hf O Hf Hf Hf O Hf O Hf O O Pr Pr O Pr O Pr O O O O O O O O O O Pr Pr Pr Pr O Pr Pr O O Pr O Pr O", "tags": "100110101110011100010110001110011100100000011001011110001000101100111110121121111111111222122111222222212111222122212121222111112221211222211122111111111111111111111111111111", "positions_angstrom": [[8.477, 8.458, 12.583], [8.084, 5.656, 6.619], [2.458, 1.23, 7.816], [9.792, 4.274, 17.091], [4.096, 6.217, 9.965], [4.621, 7.228, 5.524], [2.387, 3.064, 9.877], [8.967, 0.831, 7.204], [4.891, 6.643, 12.359], [8.81, 4.389, 15.706], [1.591, 2.305, 11.098], [7.81, 8.662, 6.821], [7.625, 8.585, 8.454], [8.058, 3.176, 11.16], [5.445, 6.316, 10.894], [6.57, 9.082, 9.538], [8.011, 5.58, 8.248], [2.859, 3.557, 5.786], [8.404, 7.239, 6.292], [5.81, 3.821, 13.904], [5.014, 1.647, 7.262], [6.311, 4.975, 10.63], [9.789, 9.859, 10.914], [6.356, 9.006, 6.189], [0.539, 3.223, 7.984], [4.599, 8.04, 7.988], [2.109, 2.302, 13.917], [5.979, 2.327, 9.707], [0.806, 1.308, 13.927], [5.016, 5.669, 5.938], [3.93, 6.607, 8.414], [5.983, 7.785, 10.336], [1.196, 7.345, 9.278], [0.342, 3.244, 11.487], [9.648, 1.973, 6.255], [4.716, 5.544, 7.516], [7.2, 9.958, 10.727], [10.43, 6.488, 8.972], [6.643, 5.344, 5.854], [5.637, 10.237, 8.777], [2.336, 6.854, 8.172], [2.965, 3.714, 7.398], [6.07, 1.26, 8.409], [6.192, 2.585, 14.874], [8.512, 5.384, 14.434], [10.417, 3.417, 6.465], [4.815, 8.59, 6.458], [8.43, 9.884, 11.782], [9.85, 0.458, 8.498], [1.259, 0.837, 10.412], [8.172, 0.597, 12.781], [7.335, 0.001, 17.055], [1.618, 7.114, 10.856], [3.967, 4.629, 5.191], [7.546, 1.38, 7.762], [0.984, 8.976, 9.063], [7.974, 8.406, 14.133], [3.644, 0.997, 6.673], [3.87, 9.921, 6.243], [9.304, 4.615, 6.234], [2.632, 2.296, 12.339], [1.226, 3.705, 5.483], [6.48, 3.326, 10.951], [8.715, 0.055, 16.174], [8.76, 9.914, 6.416], [3.258, 1.998, 5.427], [0.225, 10.28, 9.678], [6.41, 8.761, 14.18], [3.192, 1.684, 14.94], [2.364, 7.53, 13.694], [3.592, 7.298, 19.859], [2.073, 2.758, 8.35], [8.458, 2.614, 22.068], [3.277, 9.124, 23.987], [4.093, 10.307, 17.645], [0.355, 3.061, 16.968], [1.525, 8.01, 24.272], [1.582, 7.856, 22.191], [5.045, 7.538, 22.065], [3.66, 4.744, 21.228], [1.672, 2.61, 22.2], [1.373, 0.238, 21.27], [4.707, 1.687, 17.359], [6.51, 7.297, 19.861], [3.198, 0.99, 21.586], [3.138, 6.611, 21.682], [9.531, 0.629, 19.696], [10.275, 0.097, 25.375], [8.524, 4.195, 25.801], [5.023, 4.194, 25.809], [10.295, 7.886, 19.762], [8.527, 1.389, 25.75], [1.527, 9.449, 25.799], [5.074, 2.4, 22.069], [8.723, 1.556, 15.602], [1.286, 5.755, 20.864], [10.274, 9.125, 23.986], [8.524, 9.447, 25.801], [5.024, 6.637, 25.752], [3.276, 5.344, 25.377], [10.272, 1.347, 23.79], [3.277, 0.094, 25.378], [1.522, 6.639, 25.744], [6.629, 10.11, 20.107], [1.521, 1.39, 25.748], [8.43, 3.726, 20.372], [10.281, 7.06, 21.536], [10.419, 2.998, 20.287], [6.775, 0.095, 25.377], [3.277, 3.875, 23.986], [8.523, 2.759, 24.275], [5.148, 4.445, 18.467], [6.771, 3.876, 23.988], [3.277, 1.348, 23.795], [5.025, 9.446, 25.804], [1.798, 3.823, 20.548], [6.77, 6.598, 23.795], [6.561, 4.682, 21.026], [6.772, 9.126, 23.985], [3.248, 2.391, 20.058], [10.274, 6.597, 23.791], [8.524, 8.01, 24.275], [6.773, 5.344, 25.379], [5.011, 8.952, 20.366], [8.66, 3.878, 18.267], [10.119, 1.156, 21.623], [8.513, 0.054, 22.013], [6.991, 6.521, 21.641], [1.528, 4.197, 25.801], [3.276, 6.598, 23.794], [5.028, 1.388, 25.754], [8.471, 7.828, 22.134], [8.526, 6.636, 25.745], [5.183, 6.544, 18.225], [5.047, 3.508, 20.321], [10.276, 3.873, 23.986], [5.025, 8.008, 24.276], [1.526, 2.759, 24.274], [10.276, 5.345, 25.374], [5.093, 8.678, 18.239], [6.765, 0.948, 21.666], [4.187, 9.534, 15.697], [5.024, 2.758, 24.278], [6.773, 1.35, 23.794], [9.7, 5.156, 13.36], [0.724, 1.21, 18.368], [9.259, 2.472, 13.439], [8.874, 9.434, 14.992], [6.915, 2.42, 17.214], [2.161, 10.219, 17.242], [1.966, 9.806, 14.933], [3.501, 10.079, 13.076], [10.443, 5.728, 17.254], [8.304, 6.939, 14.731], [5.645, 3.129, 12.373], [2.12, 4.397, 18.627], [1.782, 3.831, 14.365], [6.8, 2.358, 19.92], [3.511, 6.322, 17.0], [4.917, 10.331, 21.944], [4.583, 4.637, 14.544], [8.427, 9.221, 19.066], [1.534, 6.734, 18.445], [1.432, 5.594, 12.912], [9.338, 4.686, 9.72], [7.145, 4.777, 13.767], [4.836, 7.062, 14.95], [3.348, 8.443, 11.7], [9.916, 10.154, 17.181], [8.909, 5.546, 21.086], [5.31, 0.425, 14.191], [3.652, 10.315, 19.708], [3.252, 3.79, 16.7], [6.219, 6.569, 16.64]]}, "structure_after_r2SCAN": {"cell_angstrom": [10.5, 10.5, 31.0], "elements": "O Si O Si O O O Si O O Si Si O O Si Si O Si O Si O O O O O O Si O O Si Si O Si O O O O O O O O O Si O Si Si Si Si O O O O O O O O Si Si O O O O Si Si O O Si O O O O Si O O Hf O Hf O O O O O O O Hf Hf O Hf O O O O O O O O O O O Hf O Hf O O O Hf Hf O Hf O Hf O O O O Hf O O O O O Hf Hf Hf O Hf O Hf O O O O O Hf Hf O Hf Hf Hf O Hf O Hf O O Pr Pr O Pr O Pr O O O O O O O O O O Pr Pr Pr Pr O Pr Pr O O Pr O Pr O", "tags": "100110101110011100010110001110011100100000011001011110001000101100111110121121111111111222122111222222212111222122212121222111112221211222211122111111111111111111111111111111", "positions_angstrom": [[8.453, 8.393, 12.351], [8.084, 5.656, 6.619], [2.458, 1.23, 7.816], [10.009, 4.122, 16.656], [4.152, 6.2, 9.958], [4.621, 7.228, 5.524], [2.5, 3.083, 9.84], [8.967, 0.831, 7.204], [5.001, 6.642, 12.325], [8.951, 4.257, 15.318], [1.696, 2.292, 11.019], [7.81, 8.662, 6.821], [7.625, 8.585, 8.454], [8.086, 3.062, 11.108], [5.522, 6.305, 10.851], [6.571, 9.101, 9.518], [8.011, 5.58, 8.248], [2.859, 3.557, 5.786], [8.404, 7.239, 6.292], [5.827, 3.817, 13.749], [5.014, 1.647, 7.262], [6.422, 4.967, 10.615], [9.839, 9.988, 10.941], [6.356, 9.006, 6.189], [0.539, 3.223, 7.984], [4.599, 8.04, 7.988], [2.156, 2.196, 13.77], [5.955, 2.333, 9.669], [0.904, 1.147, 13.718], [5.016, 5.669, 5.938], [3.93, 6.607, 8.414], [6.011, 7.799, 10.321], [1.195, 7.341, 9.278], [0.439, 3.228, 11.391], [9.648, 1.973, 6.255], [4.716, 5.544, 7.516], [7.231, 10.021, 10.639], [10.43, 6.488, 8.972], [6.643, 5.344, 5.854], [5.637, 10.237, 8.777], [2.336, 6.854, 8.172], [2.965, 3.714, 7.398], [6.07, 1.26, 8.409], [6.152, 2.689, 14.866], [8.543, 5.318, 14.137], [10.417, 3.417, 6.465], [4.815, 8.59, 6.458], [8.424, 9.904, 11.714], [9.85, 0.458, 8.498], [1.334, 0.856, 10.303], [8.099, 0.553, 12.766], [8.058, -0.295, 16.997], [1.643, 7.092, 10.846], [3.967, 4.629, 5.191], [7.546, 1.38, 7.762], [0.984, 8.976, 9.063], [8.159, 8.318, 13.952], [3.644, 0.997, 6.673], [3.87, 9.921, 6.243], [9.304, 4.615, 6.234], [2.753, 2.178, 12.228], [1.226, 3.705, 5.483], [6.52, 3.271, 10.894], [9.168, -0.078, 15.829], [8.76, 9.914, 6.416], [3.258, 1.998, 5.427], [0.258, 10.305, 9.656], [6.631, 8.697, 14.212], [3.217, 1.623, 14.868], [2.457, 7.516, 13.668], [4.163, 6.842, 19.533], [2.073, 2.758, 8.35], [9.021, 2.156, 21.723], [3.873, 8.657, 23.637], [4.481, 9.902, 17.453], [0.416, 2.841, 16.364], [2.12, 7.543, 23.923], [2.165, 7.371, 21.847], [5.638, 7.083, 21.724], [4.214, 4.293, 20.874], [2.217, 2.146, 21.836], [1.989, -0.296, 21.178], [5.239, 1.129, 16.842], [7.078, 6.851, 19.503], [3.794, 0.493, 21.274], [3.718, 6.171, 21.333], [10.29, 0.284, 19.294], [10.871, -0.37, 25.026], [9.12, 3.727, 25.452], [5.619, 3.727, 25.459], [10.871, 7.418, 19.417], [9.122, 0.922, 25.4], [2.123, 8.981, 25.449], [5.67, 1.949, 21.735], [8.76, 1.383, 15.26], [1.863, 5.292, 20.486], [10.87, 8.657, 23.636], [9.119, 8.979, 25.451], [5.62, 6.17, 25.402], [3.872, 4.877, 25.028], [10.868, 0.88, 23.441], [3.873, -0.374, 25.028], [2.118, 6.171, 25.394], [7.213, 9.665, 19.77], [2.117, 0.923, 25.398], [8.981, 3.322, 20.061], [10.862, 6.613, 21.195], [10.969, 2.64, 19.958], [7.371, -0.372, 25.028], [3.873, 3.407, 23.637], [9.119, 2.292, 23.926], [5.674, 3.952, 18.114], [7.367, 3.408, 23.638], [3.872, 0.88, 23.446], [5.621, 8.978, 25.455], [2.399, 3.356, 20.233], [7.365, 6.131, 23.446], [7.119, 4.255, 20.701], [7.368, 8.659, 23.636], [3.846, 1.927, 19.724], [10.87, 6.13, 23.441], [9.119, 7.543, 23.925], [7.369, 4.876, 25.03], [5.625, 8.501, 20.051], [9.023, 3.702, 17.957], [10.782, 0.738, 21.252], [9.158, -0.391, 21.537], [7.582, 6.096, 21.294], [2.123, 3.729, 25.451], [3.872, 6.13, 23.444], [5.624, 0.921, 25.404], [9.061, 7.4, 21.779], [9.122, 6.168, 25.395], [5.715, 6.144, 17.92], [5.621, 3.062, 20.034], [10.872, 3.405, 23.636], [5.621, 7.54, 23.927], [2.122, 2.292, 23.924], [10.872, 4.877, 25.025], [5.572, 8.251, 17.89], [7.376, 0.497, 21.331], [4.328, 9.195, 15.521], [5.62, 2.29, 23.928], [7.369, 0.882, 23.444], [9.601, 5.082, 12.92], [1.195, 1.321, 17.85], [9.438, 2.405, 13.231], [9.227, 9.294, 14.656], [7.344, 2.126, 17.02], [2.567, 10.089, 17.181], [2.074, 9.719, 14.876], [3.747, 10.071, 12.995], [10.762, 5.522, 16.81], [8.586, 6.864, 14.509], [5.674, 3.056, 12.284], [2.472, 3.718, 18.207], [1.738, 3.726, 14.076], [7.363, 1.925, 19.558], [3.939, 5.939, 16.818], [5.553, 9.866, 21.653], [4.519, 4.596, 14.255], [9.132, 8.944, 18.812], [1.994, 6.106, 18.164], [1.41, 5.592, 12.864], [9.21, 4.885, 9.958], [7.084, 4.86, 13.585], [5.0, 6.979, 14.8], [3.438, 8.371, 11.7], [10.642, 10.235, 16.459], [9.476, 5.105, 20.801], [5.475, 0.346, 14.228], [4.209, 9.841, 19.509], [3.984, 3.454, 16.352], [6.576, 6.123, 16.249]]}, "notes_on_the_results": {"known_limit": "Where our DFT code holds a lanthanide's 4f shell in the core, it uses pslibrary's PAW files with an added f projector. That projector was set by agreement with VASP, so a repeat in VASP isn't wholly independent. "}, "run_times": ["melt and quench of 2 cells with the learned potential PET-MAD, 64 runs (174 atoms): 2,315 to 6,805 s each on 4 vCPUs (AMD EPYC, Intel Xeon).", "r²SCAN relaxation in our DFT code, 128 runs (174 atoms): 188 to 1,014 s each on 16 vCPUs (AMD EPYC, Intel Xeon).", "HSE06 single point in our DFT code, 4 runs (174 atoms): 614 to 946 s each on 16 vCPUs (AMD EPYC, Intel Xeon)."]}